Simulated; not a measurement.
{"formula": "Mn3Pd5", "space_group": "P4/mmm", "property": "altermagnetism and spin splitting", "method": {"name": "r²SCAN", "program": "dft", "known_error": "Its classing of a given order agreed with a second analysis for all 137 antiferromagnets in our tests, so it is as sure as the calculated order and structure."}, "notes": ["The remaining notes are on the crystal's structure and ground state.", "r²SCAN can give a metal moments that are too large, or that the real one lacks, and can choose the wrong order.", "r²SCAN's large moments on Mn made several metals' volumes over 5% too large in our tests."], "caution": "The crystal's structure or ground state is in some doubt; see the notes after the results.", "structure": {"cell": {"a": 2.844, "c": 14.604}, "sites": [["Mn", "1a", 0, 0, 0], ["Mn", "2h", 0.5, 0.5, 0.375], ["Pd", "1b", 0, 0, 0.5], ["Pd", "2g", 0, 0, 0.2563], ["Pd", "2h", 0.5, 0.5, 0.1202]], "relaxed_in": "r²SCAN", "starting_structure": "a calculated one from the Alexandria database"}, "values": {"is_altermagnet": false, "largest_spin_moment_within_a_sphere_μB": 4.08}, "measured": ["Measured on Mn3Pd5 (orthorhombic, Cmmm): ordered moment 3.4 μB (powder, for Mn, other of two inequivalent Mn sites, neutron diffraction).", "Measured on Mn3Pd5 (orthorhombic, Cmmm): ordered moment 4.2 μB (powder, for Mn, one of two inequivalent Mn sites, neutron diffraction)."], "ground_state": {"method": "r²SCAN", "program": "dft", "energy_above_hull_meV_per_atom": 20, "magnetic_order": "antiferromagnetic"}, "notes_on_the_results": {"notes": ["In the calculated order, spins are opposed in all of the Mn1–Mn1 pairs at 2.84 Å and in all of the Mn2–Mn2 pairs at 2.84 Å. An element's sites are numbered as they come in the structure. The real crystal's pattern can be another.", "It isn't an altermagnet, since a translation takes one spin's atoms to the other's, which makes the two spins' bands the same at every k-point. None of the orders that were searched is one.", "The remaining notes are on the crystal's structure and ground state.", "Another structure of this formula, one from the Materials Project in space group Cmmm, lies 18 meV per atom below the crystal.", "In its magnetic order, a distortion strains the crystal by up to 0.3%, which is averaged out in the structure that is given."]}}